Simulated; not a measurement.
{"formula": "CaZnOS", "space_group": "P6_3mc", "property": "relaxed structure and ground state", "method": {"name": "r²SCAN+D4", "program": "dft", "in_general": "The crystal is relaxed with density functional theory in a plane-wave PAW code, using r²SCAN+D4, with spin. That is r²SCAN, a meta-GGA functional, with the D4 correction for dispersion forces. DFT starts from a learned potential's guess (PET-MAD or PET-OMat) where that lies near the starting structure, and from the starting structure too where the guess goes far. A few collinear magnetic orders are tried wherever a moment survives, and the relaxation keeps the starting symmetry unless such an order lowers it. All this is at 0 K, for perfectly ordered crystals, without zero-point energy, spin–orbit coupling or a Hubbard U. D4 adds an attraction between pairs of atoms, whose strength goes by their elements, their numbers of neighbours and their estimated charges, and a term for triples. For many elements the pairs' strength can change abruptly with the number of neighbours, which put steps of up to 40 meV per atom in the energies of their measured crystals as we scaled the cells. Such steps turned up with Be, Na, Mg, K, Ca, Cr, Mn, Fe, Co, Ni, Rb, Sr, Tc, Ru, Pd, In, Sn, Cs, Ba, Eu, Re, Os, Tl and Pb, though seldom with some of them. Smaller ones, of up to about 7 meV per atom, also turned up with some of the other elements, most often Mo and W."}, "notes": ["The dispersion term of r²SCAN+D4 can change abruptly with an atom's number of neighbours. As we scaled measured crystals' cells, this put steps of up to 25 meV per atom in the energies of some with Ca. We didn't check this crystal or its elements' references for such a step. One could make its cell and energy wrong."], "values": {"volume_Å3_per_atom": 17.08, "density_g_per_cm3": 3.73, "formation_energy_eV_per_atom": -2.113, "band_gap_eV": 3.44, "least_direct_gap_eV": 3.44, "magnetic_order": "none"}, "structure": {"cell": {"a": 3.739, "c": 11.283}, "sites": [["Ca", "2b", "1/3", "2/3", 0], ["Zn", "2a", 0, 0, 0.2295], ["O", "2a", 0, 0, 0.0616], ["S", "2b", "1/3", "2/3", 0.3114]], "relaxed_in": "r²SCAN+D4", "starting_structure": "a calculated one from the Materials Project", "before_relaxation": {"space_group": "P6_3mc", "cell": {"a": 3.779, "c": 11.515}, "sites": [["Ca", "2b", "1/3", "2/3", 0], ["Zn", "2a", 0, 0, 0.2287], ["O", "2a", 0, 0, 0.0609], ["S", "2b", "1/3", "2/3", 0.3107]]}}, "notes_on_the_results": {"notes": ["Relaxed CaZnOS: space group P6_3mc, 8 atoms in the primitive cell, 17.08 Å³ per atom, 3.73 g/cm³", "Neighbours: Ca has 3 O at 2.27 Å and 3 S at 3.03 Å [CaO₃S₃ octahedron, angles 76 to 111°; 1 more S at 3.51 Å]. Zn has 1 O at 1.89 Å and 3 S at 2.35 Å [ZnOS₃ tetrahedron, angles 106 to 113°]. O has 1 Zn at 1.89 Å and 3 Ca at 2.27 Å. S has 3 Zn at 2.35 Å and 3 Ca at 3.03 Å. The shortest Ca–Zn distance is 3.37 Å, Ca–Ca 3.74 Å and Zn–Zn 3.74 Å.", "Formation energy: −2.113 eV per atom, from fcc Ca (space group Fm-3m), hcp Zn (space group P6_3/mmc), O₂ molecules and orthorhombic S₈ (space group Fddd).", "Magnetism: no moments survive from a start with parallel spins.", "Band gap (r²SCAN+D4): 3.44 eV, direct, at Γ."]}, "run_times": {"this_calculation": ["r²SCAN+D4 single point, 2 runs (8 atoms): 7 s (400 k-points) and 12 s (72 k-points, spin-polarised) on 4 vCPUs.", "r²SCAN+D4 relaxation (8 atoms, 72 k-points, 6 steps): 18 s on 4 vCPUs (Intel Xeon).", "r²SCAN+D4 single point with band energies, 2 runs (8 atoms, 72 k-points): 7 s (bands at 3 k-points) and 10 s (bands at 63 k-points) on 4 vCPUs.", "Together these used 3.6 vCPU-minutes."]}}